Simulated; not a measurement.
{"formula": "Mn3OF8", "space_group": "P-1", "property": "relaxed structure and formation energy", "method": {"name": "r²SCAN+U (U = 1.7 eV on Mn)", "program": "dft", "known_error": "On oxides and halides with a U in our tests, it missed measured formation enthalpies by 0.03 eV per atom and volumes by 1% on average. Its competing phases and elements may have used any of our builds. Put on one zero, their energies agreed within 0.13 meV per atom in nine of ten, but about one magnetic run in fifty ended in another state."}, "notes": ["A learned potential took the relaxation's first steps, and DFT finished it. No distortion of lower symmetry was looked for, except any that an order of spins or orbitals brings, so the crystal may be unstable against one.", "The hull is built from a list of measured and predicted phases of these elements, in the same method. Most of those were relaxed by a learned potential and then loosely by DFT, which in a few left the potential's cell as it was.", "The energies of the metals with a U, and of O₂, F₂ and Cl₂, each have a shift that is fitted to measured formation enthalpies.", "In our tests on fluorides of Cr and Co, the method favoured the metal's higher valence by about 0.2 eV per metal atom, which bears on the energy above the hull.", "A label such as Mn1 counts that element's sites, in the structure's order.", "The formation energy is relative to Mn's fitted energy, O₂'s fitted energy and F₂'s fitted energy.", "In our tests on five chlorides and bromides, the gap in r²SCAN with a U was up to 1.5 eV too narrow. We have tested no fluoride, whose gap may be several eV too narrow.", "r²SCAN+U can choose the wrong magnetic order, or give one to a crystal that really has none.", "With a U, an order of the d orbitals can distort a crystal far more than it really does."], "caution": "Some of these results are doubtful; see the notes after them.", "structure": {"cell": {"a": 4.903, "b": 4.965, "c": 13.344, "alpha": 89.39, "beta": 88.32, "gamma": 60.89}, "sites": [["Mn", "1a", 0, 0, 0], ["Mn", "1b", 0, 0, 0.5], ["Mn", "2i", 0.3307, 0.3571, 0.3284], ["Mn", "2i", 0.3514, 0.3518, 0.828], ["O", "2i", 0.3497, 0.6369, 0.2543], ["F", "2i", 0.0019, 0.6224, 0.7398], ["F", "2i", 0.0419, 0.6657, 0.4182], ["F", "2i", 0.0709, 0.3067, 0.9111], ["F", "2i", 0.2779, 0.056, 0.42], ["F", "2i", 0.302, 0.6907, 0.9176], ["F", "2i", 0.3102, 0.9565, 0.0867], ["F", "2i", 0.3579, 0.6957, 0.5885], ["F", "2i", 0.3982, 0.9739, 0.745]], "relaxed_in": "r²SCAN+U (U = 1.7 eV on Mn)", "before_relaxation": {"source": "a calculated one from the Materials Project", "space_group": "C2/c", "cell": {"a": 8.773, "b": 5.226, "c": 13.431, "beta": 92.4}, "sites": [["Mn", "4a", 0, 0, 0], ["Mn", "8f", 0.1577, 0.4995, 0.3285], ["O", "4e", 0, 0.3789, 0.25], ["F", "8f", 0.0311, 0.2985, 0.9132], ["F", "8f", 0.1326, 0.2051, 0.4181], ["F", "8f", 0.167, 0.1034, 0.0819], ["F", "8f", 0.1957, 0.1993, 0.7484]]}}, "values": {"formation_energy_eV_per_atom": -2.564, "energy_above_hull_meV_per_atom": 55, "band_gap_eV": 0.48, "gap_is_direct": false, "least_direct_gap_eV": 0.52, "density_g_per_cm3": 3.9, "volume_Å3_per_atom": 11.82, "magnetic_order": "ferromagnetic", "kind_of_order_is_decided_in_this_method": true, "net_moment_μB_per_formula_unit": 11.0, "dimensions_of_bonding": 3, "is_polar": false, "nearest_neighbours_Å": {"Mn–O": 1.73, "Mn–F": 1.81}, "neighbours": {"Mn1 and Mn2": "6 F at 1.83 to 2.07 Å [MnF₆ octahedron, uneven bonds, angles 86 to 94°]", "Mn3 and Mn4": "1 O at 1.73 to 1.83 Å and 5 F at 1.81 to 2.10 Å [MnOF₅ octahedron, uneven bonds, angles 85 to 97°]", "O": "2 Mn at 1.73 and 1.83 Å (135° apart)", "F1, F2, F4, F5 and F6": "2 Mn at 1.83 to 2.03 Å (140 to 144° apart)", "F3, F7 and F8": "2 Mn (1 at 1.81 to 1.84 and 1 at 2.06 to 2.10 Å) (144 to 146° apart)"}, "shortest_distances_of_other_pairs_Å": {"Mn–Mn": 3.29}, "lowest_mixture_of_other_formulas": [{"formula": "MnF3", "space_group": "C2/c", "share_of_atoms": 0.889, "formation_energy_eV_per_atom": -2.774, "structure_is_from": "the Materials Project"}, {"formula": "MnO2", "space_group": "P4_2/mnm", "share_of_atoms": 0.083, "formation_energy_eV_per_atom": -1.836, "structure_is_from": "the Materials Project"}, {"formula": "O2", "share_of_atoms": 0.028}], "energy_above_that_mixture_meV_per_atom": 55}, "notes_on_the_results": {"notes": ["The crystal's relaxation began in space group C2/c with 24 atoms in the primitive cell, and didn't keep that symmetry.", "Through their 6 F, Mn1 and Mn2 each share corners with 6 Mn (Mn–F–Mn 140 to 146°). Through their 1 O and 5 F, Mn3 and Mn4 each share corners with 6 Mn (Mn–O/F–Mn 135 to 146°).", "No other structure of this formula was found to lie lower.", "Occupations of the d shells' natural orbitals, out of 1 for each spin, with U = 1.7 eV on Mn: Mn1, majority 0.99 × 3, 0.96, 0.38 and minority 0.20, 0.12, 0.08, 0.06 × 2; Mn2, majority 0.99 × 3, 0.96, 0.36 and minority 0.20, 0.12, 0.08, 0.07, 0.05; Mn3, majority 0.99 × 2, 0.98, 0.53, 0.41 and minority 0.28, 0.23, 0.17, 0.14, 0.10; Mn4, majority 1.00, 0.99, 0.98, 0.96, 0.45 and minority 0.21, 0.11, 0.09, 0.08, 0.04.", "The electrons with a U may settle in several states, and this is the lowest that a search found in this cell. The orbitals with a U have less symmetry than the starting structure, and the atoms were free to follow.", "The band gap is indirect, from the zone-boundary point k = (0, 0.5, 0) to the zone-boundary point k = (0.5, 0, 0). Both edges of the gap belong to the majority spin. The least direct gap within one spin lies at the zone-boundary point k = (0.5, 0, 0). Here k is in the reciprocal axes of the conventional cell."]}, "run_times": {"relaxation_and_ground_state": ["The learned potential PET-OMat, first guess at the structure, which DFT may not use (24 atoms): 8 s on 4 vCPUs (AMD EPYC).", "r²SCAN+U single point, 2 runs (24 atoms, 30 k-points, spin-polarised): 29 to 31 s each on 4 vCPUs (Intel Xeon).", "r²SCAN+U single point, 93 runs (spin-polarised): from 9 s (48 atoms, 12 k-points, light settings) to 6.7 min (48 atoms, 180 k-points) on 16 vCPUs, summing to 60 min.", "r²SCAN+U search for the lowest filling of the orbitals, 2 runs (24 atoms, 9 k-points, spin-polarised, light settings): 40 s to 2.5 min each on 4 vCPUs (Intel Xeon).", "r²SCAN+U search for the lowest filling of the orbitals (48 atoms, 6 k-points, spin-polarised, light settings): 19 s on 16 vCPUs (AMD EPYC).", "r²SCAN+U relaxation, 18 runs (spin-polarised): from 27 s (24 atoms, 72 k-points, 3 steps) to 8.1 min (96 atoms, 40 k-points, 12 steps) on 16 vCPUs, summing to 39 min.", "r²SCAN+U single point with band energies, 3 runs (24 atoms, 160 k-points, spin-polarised): from 29 s (bands at 30 k-points) to 1.7 min (bands at 281 k-points) on 16 vCPUs, summing to 2.8 min.", "Together these used 28 vCPU-hours."]}}